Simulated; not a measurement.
{"material": "amorphous In₄₀Sn₂₉Ge₁₉Zn₁₂ oxide", "nominal_atomic_percent": {"Ge": 7.09, "In": 14.93, "O": 62.69, "Sn": 10.82, "Zn": 4.48}, "how_its_cells_were_made": "The learned potential PET-MAD-S 1.6 cooled 6 melts of about 99 atoms (starting temperature 3200 to 4100 K) at 69 to 90 K/ps, with its pressure corrected to DFT's, to 45% of their starting temperature, and then to 300 K in a few ps. VASP, in r²SCAN+rVV10 without spin, then relaxed each glass's atoms and volume at 0 K. Springs kept the hot anions from pairing. So fast a quench leaves more disorder than a real glass has, and the composition may really crystallise or unmix.", "cell": "Number 5 of 6. One cell's values scatter about the glass's.", "atoms_in_the_cell": {"Ge": 7, "In": 14, "O": 61, "Sn": 11, "Zn": 4}, "structure": {"method": "A learned potential's quench, last relaxed in r²SCAN+rVV10 by our DFT code.", "cubic_cell_side_angstrom": 10.72, "positions_angstrom": {"Ge": [[7.13, 0.48, 9.88], [6.4, 5.57, 6.51], [0.82, 1.84, 1.37], [9.37, 6.56, 5.49], [1.92, 6.3, 5.01], [7.68, 8.22, 1.05], [2.47, 3.92, 3.02]], "In": [[4.82, 4.92, 0.78], [2.79, 3.1, 6.11], [8.7, 5.33, 0.26], [3.26, 6.08, 8.11], [7.22, 2.82, 1.6], [3.2, 1.57, 10.22], [5.14, 10.53, 1.86], [10.49, 9.22, 4.57], [4.82, 0.74, 7.15], [10.15, 9.51, 9.99], [5.46, 8.31, 9.63], [1.73, 6.32, 0.53], [7.24, 5.65, 3.42], [9.75, 3.43, 3.79]], "O": [[4.06, 9.51, 3.36], [9.01, 0.03, 6.67], [6.4, 1.54, 8.67], [7.73, 2.38, 3.77], [1.5, 7.56, 7.68], [10.44, 6.54, 0.08], [2.71, 4.61, 1.36], [7.7, 6.76, 6.56], [8.79, 4.82, 5.11], [3.28, 10.7, 0.9], [2.92, 5.7, 3.65], [9.45, 8.02, 8.67], [5.6, 1.63, 2.54], [7.08, 4.27, 7.58], [1.3, 2.58, 7.39], [5.68, 7.3, 4.27], [7.65, 6.58, 1.59], [4.72, 6.95, 1.32], [5.85, 4.26, 2.53], [3.72, 3.36, 4.21], [9.58, 2.33, 5.7], [0.98, 10.44, 5.88], [7.3, 7.76, 10.14], [3.47, 0.22, 8.73], [8.56, 7.21, 4.0], [1.3, 2.44, 10.5], [4.76, 5.25, 9.4], [2.2, 7.66, 2.03], [1.04, 4.03, 4.07], [1.34, 9.93, 3.37], [3.58, 7.89, 9.21], [6.73, 9.18, 2.19], [2.19, 2.2, 2.38], [6.96, 9.71, 5.51], [0.31, 6.83, 4.59], [0.41, 0.15, 0.94], [9.2, 9.11, 1.1], [4.32, 2.9, 7.61], [9.62, 2.34, 8.33], [1.64, 5.33, 9.31], [6.2, 9.1, 7.82], [7.91, 1.15, 0.59], [8.37, 10.28, 9.13], [1.39, 8.68, 10.36], [10.03, 2.1, 2.16], [0.67, 10.52, 8.57], [2.42, 5.24, 6.34], [8.67, 4.34, 2.18], [6.11, 4.66, 5.05], [9.01, 10.47, 3.77], [5.02, 6.51, 6.99], [2.8, 7.86, 4.89], [3.46, 1.13, 5.49], [3.74, 9.48, 6.64], [10.26, 5.6, 6.86], [6.19, 1.65, 5.74], [9.61, 8.25, 6.13], [6.99, 4.08, 10.57], [9.58, 4.77, 9.09], [5.79, 10.25, 10.54], [4.73, 2.81, 10.67]], "Sn": [[9.09, 3.89, 7.14], [5.72, 3.48, 8.99], [10.71, 1.06, 7.13], [4.01, 7.42, 3.14], [2.77, 10.06, 4.91], [7.96, 0.82, 5.15], [8.15, 8.98, 7.36], [5.65, 2.84, 4.16], [1.83, 9.51, 1.46], [2.32, 9.28, 8.39], [10.72, 6.5, 8.66]], "Zn": [[9.14, 0.23, 1.92], [0.53, 3.46, 9.06], [7.22, 8.62, 3.99], [5.28, 8.32, 6.13]]}}, "density": {"method": "The volume that VASP's r²SCAN+rVV10 gave after the learned potential's quench.", "known_error": "It was 4% from the measured density (root mean square) in 45 oxide glasses and dense films.", "g_per_cm3": 6.28}, "thermal_conductivity": {"method": "Calculated by the harmonic theory of Allen and Feldman, in r²SCAN+rVV10 without spin, by our plane-wave PAW DFT code. That relaxed the cell's atoms again at its volume, to 0.003 eV/Å, and found its force constants by perturbation theory, at 500 eV and Γ. They were interpolated to 4×4×4 wavevectors, with the long-ranged forces of the Born charges. A mode's diffusivity sums its couplings to the others by the heat flux, and we gave that sum's delta function a Gaussian's standard deviation of 1.1 meV, which is four spacings of the lower half of the modes. The modes have Bose–Einstein statistics, and the structure is frozen at every temperature. Anharmonicity, the long free paths of sound waves, any electrons' heat and a film's interfaces are left out.", "known_error": "It usually reads low, and it failed its check on films. For about 55 bulk oxide glasses at room temperature, it gave a median 0.8 of the measured value, and 0.65 to 1.1 for eight in ten. About a quarter of those were measured as diffusivities, which we multiplied by our own heat capacities. For 19 oxide and nitride films the median was 0.8 too, but that range was 0.5 to 1.6, and it predicted the changes between one laboratory's films no better than assuming none. In–Zn and In–Ga–Zn oxides read 0.45 to 0.75, and no oxide of Hf or Zr could be checked. Other temperatures are nearly unchecked, and the cold values can be much lower still, as Si₃N₄'s was at 100 K.", "at_300_k_w_per_m_k": 0.801, "along_x_y_and_z_at_300_k_w_per_m_k": [0.788, 0.794, 0.822], "by_temperature_w_per_m_k": {"100 K": 0.445, "150 K": 0.59, "200 K": 0.688, "250 K": 0.755, "300 K": 0.801, "400 K": 0.858, "500 K": 0.889, "600 K": 0.908}}, "dielectric_response": {"method": "Perturbation theory in r²SCAN+rVV10 by our DFT code, on a shifted 2×2×2 mesh, with the ions' part from the harmonic modes at Γ. One soft mode can dominate that part in a cell.", "known_error": "These weren't themselves checked against measurements. In 356 oxide cells both constants were a median 2% above those of a method in VASP, whose static constant erred by about 25% against measured oxides. That one was 1.6 to 1.8 times too high for five of nine films with much La or Zr, and only 0.4 to 0.6 of the four highest measured constants, those of Nb₂O₅, SrTa₂O₆, LaLuO₃ and a bismuth borate.", "electronic_dielectric_constant": 4.17, "static_dielectric_constant": 16.0, "mean_born_charges_e": {"Ge": 3.55, "In": 3.33, "O": -2.06, "Sn": 4.09, "Zn": 2.24}}, "run_times": ["r²SCAN+rVV10 relaxation, perturbation theory with a field and Allen–Feldman sums in our DFT code (97 atoms): 587 s on 16 vCPUs (AMD EPYC)."]}